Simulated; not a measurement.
{"formula": "Nb3In", "space_group": "Pm-3n", "property": "phonon spectrum", "method": {"name": "harmonic phonons by finite displacements in r²SCAN", "program": "Our DFT code for the forces and phonopy 4.13 for the interpolation, with our own scripts for the force constants and sums", "known_error": "In our tests of r²SCAN, 11 of 136 crystals with a measured structure had an imaginary mode, and in 7 crystals whose lowest mode was at 20i to 73i cm⁻¹, VASP's lay within 9 cm⁻¹ of it."}, "notes": ["The force constants are from frozen waves at 4 distinct wavevectors, on a superlattice that is at least 10 Å across.", "The electrons are smeared by 0.15 eV, which weakens any anomaly that comes from the Fermi surface.", "The zone's boundary is listed only where a wave doubles the cell.", "In a metal an imaginary mode can depend on the functional: in our test on a compound without moments, one of about 70i cm⁻¹ in r²SCAN was a real 75 in PBEsol.", "The k-points can move a metal's low modes far: in our tests a denser mesh raised one by half in one metal, and made a large imaginary one real in another.", "The dispersion's lines are in the reciprocal axes of the conventional cell, and run from Γ up to the wave that doubles the primitive cell. A point with * is interpolated, which is least sure for the lowest branches, and can make a real mode imaginary.", "A negative frequency is an imaginary one.", "The remaining notes are on the crystal's structure and ground state.", "A real form can lie above another if it is made at high pressure or temperature. DFT can also misrank two forms, as r²SCAN puts rutile above anatase, and hcp Co above bcc."], "caution": "Some of these results are doubtful; see the notes after them.", "values": {"has_imaginary_modes": true, "most_imaginary_frequency_cm-1": -57, "most_imaginary_at": "X", "highest_frequency_cm-1": 200, "optical_frequencies_at_gamma_cm-1": [71, 71, 71, 79, 79, 79, 123, 123, 123, 138, 138, 138, 179, 179, 194, 194, 194, 195, 198, 198, 198], "frequencies_at_zone_boundary_cm-1": {"X": [-57, -57, 53, 53, 86, 86, 122, 122, 124, 124, 127, 127, 127, 127, 140, 140, 155, 155, 191, 191, 191, 191, 192, 192], "M": [-50, 28, 28, 71, 111, 111, 117, 118, 122, 122, 122, 122, 130, 137, 138, 158, 158, 169, 174, 183, 186, 194, 194, 196], "R": [95, 95, 95, 95, 95, 95, 120, 120, 120, 120, 122, 122, 138, 138, 138, 138, 138, 138, 195, 195, 195, 195, 195, 195]}, "dispersion_cm-1": {"(ζ, 0, 0)": {"ζ = 0": [0, 0, 0, 71, 71, 71, 79, 79, 79, 123, 123, 123, 138, 138, 138, 179, 179, 194, 194, 194, 195, 198, 198, 198], "ζ = 1/8*": [9, 9, 37, 54, 54, 71, 84, 94, 94, 120, 122, 122, 138, 138, 138, 175, 180, 187, 193, 193, 193, 197, 197, 199], "ζ = 1/4*": [-28, -28, 43, 43, 71, 72, 97, 109, 109, 111, 120, 120, 136, 136, 140, 167, 173, 181, 182, 192, 192, 195, 195, 200], "ζ = 3/8*": [-50, -50, 49, 49, 76, 98, 100, 116, 120, 120, 122, 122, 131, 131, 142, 152, 160, 166, 185, 191, 191, 193, 193, 197], "ζ = 1/2": [-57, -57, 53, 53, 86, 86, 122, 122, 124, 124, 127, 127, 127, 127, 140, 140, 155, 155, 191, 191, 191, 191, 192, 192]}, "(ζ, ζ, 0)": {"ζ = 0": [0, 0, 0, 71, 71, 71, 79, 79, 79, 123, 123, 123, 138, 138, 138, 179, 179, 194, 194, 194, 195, 198, 198, 198], "ζ = 1/8*": [-21, 16, 42, 54, 55, 75, 80, 100, 104, 119, 120, 122, 136, 137, 139, 174, 177, 182, 193, 193, 193, 195, 196, 198], "ζ = 1/4*": [-37, -16, 23, 65, 73, 89, 100, 114, 115, 118, 123, 132, 134, 134, 138, 162, 165, 174, 181, 183, 192, 194, 194, 197], "ζ = 3/8*": [-43, 12, 25, 74, 92, 109, 113, 113, 118, 119, 127, 130, 131, 134, 148, 153, 157, 173, 177, 178, 189, 193, 194, 195], "ζ = 1/2": [-50, 28, 28, 71, 111, 111, 117, 118, 122, 122, 122, 122, 130, 137, 138, 158, 158, 169, 174, 183, 186, 194, 194, 196]}, "(ζ, ζ, ζ)": {"ζ = 0": [0, 0, 0, 71, 71, 71, 79, 79, 79, 123, 123, 123, 138, 138, 138, 179, 179, 194, 194, 194, 195, 198, 198, 198], "ζ = 1/8*": [-15, -15, 43, 59, 59, 64, 93, 93, 114, 119, 119, 123, 136, 136, 139, 174, 174, 177, 192, 192, 193, 195, 195, 197], "ζ = 1/4*": [22, 22, 54, 71, 71, 76, 106, 106, 120, 120, 134, 134, 134, 138, 154, 156, 165, 165, 181, 185, 185, 189, 195, 195], "ζ = 3/8*": [64, 64, 71, 87, 95, 95, 112, 112, 125, 125, 129, 129, 132, 132, 148, 154, 154, 154, 185, 188, 188, 192, 196, 196], "ζ = 1/2": [95, 95, 95, 95, 95, 95, 120, 120, 120, 120, 122, 122, 138, 138, 138, 138, 138, 138, 195, 195, 195, 195, 195, 195]}}, "density_of_states": {"bin_width_cm-1": 10, "percent_of_modes": [0, 1, 1, 2, 3, 2, 1, 2, 3, 4, 6, 9, 10, 10, 4, 5, 4, 5, 9, 14], "percent_imaginary": 4.6}, "mean_frequency_cm-1": null, "zero_point_energy_meV_per_atom": null, "vibrational_entropy_J_per_K_mol_atoms": null, "isochoric_heat_capacity_J_per_K_mol_atoms": null}, "structure": {"cell": {"a": 5.306}, "sites": [["Nb", "6c", 0.25, 0, 0.5], ["In", "2a", 0, 0, 0]], "relaxed_in": "r²SCAN", "starting_structure": "a measured one from the Crystallography Open Database"}, "ground_state": {"method": "r²SCAN", "program": "our DFT code", "energy_above_hull_meV_per_atom": 33, "magnetic_order": "none"}, "notes_on_the_results": {"notes": ["The imaginary modes weren't calculated again with more k-points, although too few can make one where the bands are steep.", "There are imaginary modes at 2 of the 4 wavevectors that were calculated. The lowest calculated mode is 57i cm⁻¹ at X. It has 75% of its kinetic energy on Nb and 25% on In. Nb moves furthest. So the crystal, as calculated, would distort at 0 K, unless zero-point motion prevents it. Heat can make such a structure stable, which harmonic phonons can't show.", "The sums over the modes don't count as values, since they need every mode to be real. With every imaginary mode, which is 4.6% of all, taken as a real one of the same size, the sums over the zone give a mean frequency of 129 cm⁻¹, a zero-point energy of 24.0 meV per atom, and at 298 K an entropy of 40.5 and a heat capacity of 24.0 J/(K·mol of atoms).", "The remaining notes are on the crystal's structure and ground state.", "The crystal lies 33 meV per atom above another structure of this formula, one from Alexandria in space group P4/mmm."]}, "run_times": {"this_property": ["Our DFT code, r²SCAN single point (8 atoms, 864 k-points): 14 s on 4 vCPUs (Intel Xeon).", "Our DFT code, r²SCAN single point, 8 runs: from 20 s (8 atoms, 864 k-points) to 92 s (16 atoms, 432 k-points) on 16 vCPUs, summing to 6.4 min.", "phonopy, phonon spectrum and thermal properties from given force constants (8 atoms): 1 s on 4 vCPUs (AMD EPYC).", "phonopy, phonon density of states from given force constants (8 atoms): 1 s on 4 vCPUs (AMD EPYC).", "phonopy, phonon dispersion from given force constants (8 atoms): 1 s on 4 vCPUs (AMD EPYC).", "Together these used 1.7 vCPU-hours."]}}